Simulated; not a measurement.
{"formula": "BaIn2Sb4", "space_group": "Pnma", "property": "spin–orbit splittings at the band edges", "method": {"name": "r²SCAN with spin–orbit coupling", "program": "dft", "known_error": "In our tests on 11 semiconductors with no atom heavier than tellurium, r²SCAN's split-off energies were typically 5% under the measured ones (in Carrier and Wei, arXiv:cond-mat/0403409), while its gaps are usually too narrow, and its spin splittings have had only one test against measurement (Sakano et al., arXiv:1205.3005)."}, "notes": ["The bands, and so the gap, were made self-consistent with spin–orbit coupling, with no atom moved.", "The crystal has an inversion, which with time reversal keeps every level twofold, so no band's spins are split.", "Coordinates of k are in the reciprocal axes of the conventional cell."], "caution": "The crystal's structure or ground state is in some doubt; see the notes after the results.", "values": {"r²SCAN_gap_without_the_coupling_eV": 0.41, "r²SCAN_gap_with_the_coupling_eV": 0.35, "valence_top_at": "Γ", "conduction_bottom_at": "near k = (0, 0, 0.42)", "valence_spin_splitting_meV": 0, "valence_spin_splitting_coefficient_α_eV_Å": 0, "conduction_spin_splitting_meV": 0, "conduction_spin_splitting_coefficient_α_eV_Å": 0}, "measured": ["Measured: band gap 0.1 eV (approximate)."], "structure": {"cell": {"a": 10.237, "b": 4.537, "c": 19.633}, "sites": [["Ba", "4c", 0.2503, 0.25, 0.0452], ["In", "4c", 0.351, 0.25, 0.3638], ["In", "4c", 0.3762, 0.25, 0.7297], ["Sb", "4c", 0.0224, 0.25, 0.6425], ["Sb", "4c", 0.1037, 0.25, 0.4288], ["Sb", "4c", 0.2951, 0.25, 0.2245], ["Sb", "4c", 0.4988, 0.25, 0.5977]], "relaxed_in": "r²SCAN+rVV10", "starting_structure": "a calculated one from the Materials Project"}, "ground_state": {"method": "r²SCAN+rVV10", "program": "dft", "energy_above_hull_meV_per_atom": 1, "magnetic_order": "none"}, "notes_on_the_results": {"notes": ["Without the coupling, neither edge is a threefold level that lies clear of the other bands, so no split-off energy is given.", "The remaining notes are on the crystal's structure and ground state.", "In r²SCAN+rVV10, a gap as narrow as this crystal's is often half the real one, or less."]}, "run_times": {"this_property": ["r²SCAN single point, 2 runs (28 atoms): 32 s (42 k-points) and 38 s (12 k-points) on 4 vCPUs (Intel Xeon).", "r²SCAN single point with band energies, 3 runs (28 atoms, 36 k-points): from 40 s (bands at 8 k-points) to 2.1 min (bands at 38 k-points) on 4 vCPUs, summing to 3.9 min.", "r²SCAN+SOC single point with band energies (28 atoms, 16 k-points, with a search for the band edges over many further k-points): 74 s on 16 vCPUs (Intel Xeon).", "Together these used 40 vCPU-minutes."]}}